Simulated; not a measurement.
{"material": "Ta₂B on Si(001)", "family": "metallic compounds on silicon and germanium", "design": {"semiconductor": "Si", "face": "(001)", "contact": "Ta2B"}, "name": "Ta₂B on Si(001)", "semiconductor": "Si", "semiconductor_face": "(001)", "contact": "Ta2B", "contact_structure": "relaxed from COD 1511330", "contact_space_group": "I4/mcm", "spin": "none, so any magnetic order is left out", "terminating_element": null, "segregated_element": null, "method": "Periodic cells of alternating semiconductor and contact, each with two interfaces and its own orientation of the contact, which takes the strain. The learned potential PET-MAD chose each cell's endings and arrangement. Our DFT code then relaxed all but the semiconductor's middle in r²SCAN (PAW, 480 eV). A barrier joins r²SCAN's Fermi level to the bulk's HSE06 band edges through the electrostatic potential in that middle, with spin–orbit coupling in the valence edge. It and the interface energy are means of the cell's two interfaces. The interface energy is against the bulk semiconductor and the strained contact, whose strain energy is the learned potential's, at the chemical potentials given, and against the pure element for any added atoms. A relaxation has settled once its forces are under 0.12 eV/Å and the next step promises under 0.03 eV, or once they are under 0.35 eV/Å and two steps have gained under 0.03 eV.", "check_against_measurements": {"summary": "This method failed its comparison with measurements on such contacts. Against published barriers of 12 compound contacts on Si and Ge, half of them sputtered nitrides and most with one reading, it was 0.30 eV off (root mean square). The difference between two contacts was 0.36 eV off, which is worse than the 0.26 eV of predicting none, and had the right sign in only 7 of 18 pairs that differ by 0.2 eV or more. Three of the nitrides, including the worst miss, had an amorphous layer at the interface, which the calculation lacks, but it fails without them too. SiGe and interface energies are unchecked. So these values are this method's, and aren't known to be a real contact's.", "properties": {}}, "notes": ["with one cell, the barrier is that of the arrangement found, and another search could give a different one", "every interface is clean and at 0 K; the search lets the outer 3 to 4 Å of each crystal mix, which for a reactive metal can take up most or all of the contact, as that may be only 11 Å thick", "the search is short and can miss the lowest arrangement, and the barriers have no image lowering or band bending", "the k-mesh is shifted to leave out the zone's centre, so states at a band's very edge aren't sampled; a negative barrier means that the Fermi level lies in the band, and its size is rough", "VASP supplied the band edges' small steps from the k-mesh to the true extrema, and the spin–orbit shift"], "electron_barrier_eV": 0.33, "hole_barrier_eV": 0.79, "hse06_band_gap_eV": 1.12, "interface_energy_J_per_m2": 1.01, "values_are": "means over the cells", "cells_without_a_result": 0, "barrier_standard_error_eV": 0.14, "barrier_standard_error_is": "from the 0.14 eV by which such a contact's cells usually scatter", "chemical_potentials_against_the_elements_eV": {"Si": 0.0, "Ta": -0.44, "B": -0.88}, "cells": [{"contact_face": "(101)", "contact_strains_percent": [1.8, -0.3], "area_angstrom2": 88.8, "formula": "B28Si98Ta58", "electron_barrier_eV": 0.33, "hole_barrier_eV": 0.79, "interface_energy_J_per_m2": 1.01, "depth_of_the_deepest_atom_whose_bonding_differs_from_the_bulks_angstrom": 4.1, "k_mesh": [4, 2, 1], "largest_force_eV_per_angstrom": 0.112, "relaxation_settled": true, "thickest_mixed_layer_angstrom": 1.2, "contact_atoms": 86, "contact_atoms_over_3.6_angstrom_from_the_semiconductors": 50, "structure_from_the_learned_potential": {"lattice_angstrom": [[7.693, 0.0, 0.0], [0.0, 11.539, 0.0], [-2.574, -1.92, 34.518]], "species": ["Ta", "Ta", "Ta", "Ta", "B", "B", "B", "B", "Ta", "Ta", "Ta", "Ta", "B", "B", "B", "Ta", "Ta", "B", "Ta", "Ta", "Ta", "Ta", "Ta", "Ta", "Si", "Si", "Si", "Si", "Si", "Si", "Si", "Ta", "Si", "Si", "Si", "Si", "Si", "Si", "Si", "Si", "Si", "Si", "Si", "Si", "Si", "Si", "Si", "Si", "Si", "Si", "Si", "Si", "Si", "Si", "Si", "Si", "Si", "Si", "Si", "Si", "Si", "Si", "Si", "Si", "Si", "Si", "Si", "Si", "Si", "Si", "Si", "Si", "Si", "Si", "Si", "Si", "Si", "Si", "Si", "Si", "Si", "Si", "Si", "Si", "Si", "Si", "Si", "Si", "Si", "Si", "Si", "Si", "Si", "Si", "Si", "Si", "Si", "Si", "Si", "Si", "Si", "Si", "Si", "Si", "Si", "Si", "Si", "Si", "Si", "Si", "Si", "Si", "Si", "Si", "Si", "Si", "Ta", "Si", "Si", "Si", "Si", "Si", "Si", "Si", "Ta", "Ta", "Ta", "Ta", "Ta", "Ta", "B", "Ta", "Ta", "B", "B", "B", "Ta", "Ta", "Ta", "Ta", "B", "B", "B", "B", "Ta", "Ta", "Ta", "Ta", "Ta", "Ta", "Ta", "Ta", "B", "B", "B", "B", "Ta", "Ta", "Ta", "Ta", "Ta", "Ta", "Ta", "Ta", "B", "B", "B", "B", "Ta", "Ta", "Ta", "Ta", "Ta", "Ta", "Ta", "Ta", "B", "B", "B", "B", "Ta", "Ta", "Ta", "Ta"], "cartesian_positions_angstrom": [[4.929, 10.058, -13.904], [1.079, 7.187, -13.884], [1.099, 1.402, -13.879], [4.947, 4.29, -13.867], [2.795, 5.347, -13.35], [6.639, 8.211, -13.325], [6.628, 2.467, -13.318], [2.779, 11.092, -13.314], [4.201, 7.348, -13.338], [0.348, 10.208, -13.324], [0.362, 4.458, -13.315], [4.192, 1.552, -13.27], [4.075, 5.401, -11.998], [0.238, 2.49, -11.997], [4.078, 11.07, -11.982], [6.486, 0.522, -11.903], [2.653, 3.447, -11.856], [0.212, 8.212, -11.893], [6.453, 6.29, -11.794], [2.554, 9.165, -11.777], [5.678, 9.208, -11.358], [1.844, 6.307, -11.344], [1.803, 0.592, -11.302], [5.646, 3.457, -11.284], [4.149, 7.285, -10.718], [0.251, 10.155, -10.694], [0.311, 4.336, -10.69], [4.121, 1.406, -10.588], [7.677, 2.018, -9.936], [3.915, 10.51, -9.928], [3.733, 5.051, -9.892], [0.084, 7.8, -9.505], [5.925, 5.763, -9.066], [1.914, 9.67, -8.941], [2.055, 1.888, -8.881], [1.616, 5.729, -8.786], [5.654, 1.975, -8.81], [5.877, 9.61, -8.77], [5.744, 7.646, -7.506], [5.83, 3.936, -7.498], [1.914, 11.531, -7.469], [1.911, 7.681, -7.461], [1.928, 3.807, -7.489], [5.809, 0.019, -7.475], [3.858, -0.012, -6.131], [3.88, 3.874, -6.15], [3.841, 7.689, -6.126], [0.011, 0.017, -6.103], [0.02, 3.824, -6.108], [-0.028, 7.697, -6.108], [3.846, 1.923, -4.76], [3.846, 5.77, -4.76], [3.846, 9.616, -4.76], [0.0, 1.923, -4.76], [0.0, 5.77, -4.76], [0.0, 9.616, -4.76], [5.77, 9.616, -3.4], [5.77, 1.923, -3.4], [5.77, 5.77, -3.4], [1.923, 9.616, -3.4], [1.923, 1.923, -3.4], [1.923, 5.77, -3.4], [5.77, 11.539, -2.04], [5.77, 3.846, -2.04], [5.77, 7.693, -2.04], [1.923, 11.539, -2.04], [1.923, 3.846, -2.04], [1.923, 7.693, -2.04], [0.0, 7.693, -0.68], [0.0, 0.0, -0.68], [0.0, 3.846, -0.68], [3.846, 7.693, -0.68], [3.846, 0.0, -0.68], [3.846, 3.846, -0.68], [0.0, 9.616, 0.68], [0.0, 1.923, 0.68], [0.0, 5.77, 0.68], [3.846, 9.616, 0.68], [3.846, 1.923, 0.68], [3.846, 5.77, 0.68], [1.923, 5.77, 2.04], [1.923, 9.616, 2.04], [1.923, 1.923, 2.04], [5.77, 5.77, 2.04], [5.77, 9.616, 2.04], [5.77, 1.923, 2.04], [1.923, 7.693, 3.4], [1.923, 11.539, 3.4], [1.923, 3.846, 3.4], [5.77, 7.693, 3.4], [5.77, 11.539, 3.4], [5.77, 3.846, 3.4], [3.846, 3.846, 4.76], [3.846, 7.693, 4.76], [3.846, 0.0, 4.76], [0.0, 3.846, 4.76], [0.0, 7.693, 4.76], [0.0, 0.0, 4.76], [3.876, 5.774, 6.108], [3.836, 9.631, 6.101], [3.827, 1.898, 6.11], [7.7, 5.762, 6.126], [7.68, 9.601, 6.129], [7.663, 1.951, 6.15], [5.731, 9.628, 7.473], [1.919, 1.872, 7.492], [1.94, 5.747, 7.455], [1.932, 9.595, 7.461], [5.712, 2.01, 7.497], [5.796, 5.718, 7.506], [5.671, 7.68, 8.769], [2.238, 3.793, 8.788], [5.896, 0.048, 8.809], [1.798, 11.482, 8.876], [1.941, 7.736, 8.932], [5.619, 3.839, 9.065], [3.76, 5.875, 9.508], [0.121, 3.13, 9.885], [7.637, 8.578, 9.917], [3.871, 0.086, 9.929], [7.448, 11.033, 10.571], [3.556, 2.416, 10.675], [3.619, 8.25, 10.672], [7.412, 5.371, 10.71], [5.911, 1.531, 11.289], [2.061, 10.205, 11.308], [2.015, 4.377, 11.351], [5.874, 7.282, 11.355], [1.308, 7.254, 11.78], [5.102, 4.378, 11.795], [3.646, 6.293, 11.881], [1.212, 1.543, 11.875], [5.069, 10.152, 11.912], [7.474, 9.152, 11.965], [3.619, 0.571, 11.982], [7.475, 3.484, 11.987], [7.368, 11.163, 13.255], [3.509, 2.529, 13.302], [3.521, 8.28, 13.309], [7.36, 5.423, 13.329], [1.086, 9.173, 13.322], [4.935, 0.547, 13.336], [4.917, 6.289, 13.326], [1.076, 3.43, 13.373], [6.607, 2.395, 13.855], [2.764, 11.041, 13.871], [2.782, 5.287, 13.874], [6.627, 8.153, 13.892], [5.19, 10.178, 15.068], [1.329, 1.518, 15.068], [5.187, 4.401, 15.079], [1.346, 7.287, 15.073], [6.779, 0.514, 15.424], [2.937, 3.404, 15.456], [6.807, 6.29, 15.492], [2.953, 9.176, 15.462], [4.467, 1.486, 15.7], [0.623, 4.364, 15.711], [4.48, 7.248, 15.705], [0.624, 10.144, 15.691], [2.975, 11.092, 16.938], [6.822, 2.426, 16.932], [2.974, 5.32, 16.931], [6.823, 8.216, 16.936], [4.621, 3.406, 17.388], [0.758, 6.296, 17.367], [4.613, 9.18, 17.384], [0.78, 0.522, 17.403], [2.231, 2.484, 17.562], [6.071, 5.37, 17.568], [2.223, 8.258, 17.56], [6.079, 11.143, 17.555], [4.494, 1.439, 18.841], [0.645, 4.325, 18.83], [4.484, 7.206, 18.834], [0.643, 10.093, 18.851], [5.918, 3.402, 18.93], [2.069, 6.289, 18.921], [5.91, 9.176, 18.936], [2.069, 0.515, 18.95], [3.768, 4.422, 19.464], [7.613, 7.306, 19.464], [3.764, 10.207, 19.473], [7.62, 1.546, 19.478]]}, "structure_relaxed_in_r2scan": {"lattice_angstrom": [[7.693, 0.0, 0.0], [0.0, 11.539, 0.0], [-2.606, -1.906, 34.516]], "species": ["Ta", "Ta", "Ta", "Ta", "B", "B", "B", "B", "Ta", "Ta", "Ta", "Ta", "B", "B", "B", "Ta", "Ta", "B", "Ta", "Ta", "Ta", "Ta", "Ta", "Ta", "Si", "Si", "Si", "Si", "Si", "Si", "Si", "Ta", "Si", "Si", "Si", "Si", "Si", "Si", "Si", "Si", "Si", "Si", "Si", "Si", "Si", "Si", "Si", "Si", "Si", "Si", "Si", "Si", "Si", "Si", "Si", "Si", "Si", "Si", "Si", "Si", "Si", "Si", "Si", "Si", "Si", "Si", "Si", "Si", "Si", "Si", "Si", "Si", "Si", "Si", "Si", "Si", "Si", "Si", "Si", "Si", "Si", "Si", "Si", "Si", "Si", "Si", "Si", "Si", "Si", "Si", "Si", "Si", "Si", "Si", "Si", "Si", "Si", "Si", "Si", "Si", "Si", "Si", "Si", "Si", "Si", "Si", "Si", "Si", "Si", "Si", "Si", "Si", "Si", "Si", "Si", "Si", "Ta", "Si", "Si", "Si", "Si", "Si", "Si", "Si", "Ta", "Ta", "Ta", "Ta", "Ta", "Ta", "B", "Ta", "Ta", "B", "B", "B", "Ta", "Ta", "Ta", "Ta", "B", "B", "B", "B", "Ta", "Ta", "Ta", "Ta", "Ta", "Ta", "Ta", "Ta", "B", "B", "B", "B", "Ta", "Ta", "Ta", "Ta", "Ta", "Ta", "Ta", "Ta", "B", "B", "B", "B", "Ta", "Ta", "Ta", "Ta", "Ta", "Ta", "Ta", "Ta", "B", "B", "B", "B", "Ta", "Ta", "Ta", "Ta"], "cartesian_positions_angstrom": [[4.924, 10.056, -13.914], [1.07, 7.195, -13.888], [1.102, 1.403, -13.904], [4.943, 4.292, -13.877], [2.767, 5.33, -13.401], [6.613, 8.191, -13.359], [6.616, 2.448, -13.386], [2.755, 11.082, -13.376], [4.173, 7.327, -13.339], [0.317, 10.185, -13.313], [0.335, 4.446, -13.33], [4.169, 1.539, -13.278], [4.056, 5.378, -12.015], [0.239, 2.478, -12.023], [4.074, 11.064, -12.0], [6.474, 0.519, -11.932], [2.624, 3.421, -11.896], [0.191, 8.188, -11.875], [6.432, 6.266, -11.807], [2.538, 9.169, -11.798], [5.657, 9.203, -11.395], [1.834, 6.298, -11.365], [1.781, 0.566, -11.372], [5.663, 3.408, -11.351], [4.135, 7.296, -10.699], [0.226, 10.178, -10.652], [0.303, 4.335, -10.698], [4.083, 1.429, -10.569], [7.667, 2.02, -9.989], [3.893, 10.565, -9.981], [3.756, 5.009, -9.947], [0.125, 7.774, -9.516], [5.939, 5.814, -9.061], [1.9, 9.696, -8.969], [2.025, 1.87, -8.89], [1.572, 5.716, -8.814], [5.655, 1.982, -8.812], [5.866, 9.609, -8.827], [5.713, 7.689, -7.52], [5.816, 3.972, -7.514], [1.947, 11.528, -7.465], [1.904, 7.686, -7.455], [1.912, 3.815, -7.505], [5.834, 0.008, -7.498], [3.889, -0.018, -6.13], [3.864, 3.876, -6.157], [3.825, 7.687, -6.124], [0.027, 0.015, -6.107], [0.008, 3.824, -6.11], [-0.042, 7.697, -6.127], [3.846, 1.923, -4.76], [3.846, 5.77, -4.76], [3.846, 9.616, -4.76], [0.0, 1.923, -4.76], [0.0, 5.77, -4.76], [0.0, 9.616, -4.76], [5.77, 9.616, -3.4], [5.77, 1.923, -3.4], [5.77, 5.77, -3.4], [1.923, 9.616, -3.4], [1.923, 1.923, -3.4], [1.923, 5.77, -3.4], [5.77, 11.539, -2.04], [5.77, 3.846, -2.04], [5.77, 7.693, -2.04], [1.923, 11.539, -2.04], [1.923, 3.846, -2.04], [1.923, 7.693, -2.04], [0.0, 7.693, -0.68], [0.0, 0.0, -0.68], [0.0, 3.846, -0.68], [3.846, 7.693, -0.68], [3.846, 0.0, -0.68], [3.846, 3.846, -0.68], [0.0, 9.616, 0.68], [0.0, 1.923, 0.68], [0.0, 5.77, 0.68], [3.846, 9.616, 0.68], [3.846, 1.923, 0.68], [3.846, 5.77, 0.68], [1.923, 5.77, 2.04], [1.923, 9.616, 2.04], [1.923, 1.923, 2.04], [5.77, 5.77, 2.04], [5.77, 9.616, 2.04], [5.77, 1.923, 2.04], [1.923, 7.693, 3.4], [1.923, 11.539, 3.4], [1.923, 3.846, 3.4], [5.77, 7.693, 3.4], [5.77, 11.539, 3.4], [5.77, 3.846, 3.4], [3.846, 3.846, 4.76], [3.846, 7.693, 4.76], [3.846, 0.0, 4.76], [0.0, 3.846, 4.76], [0.0, 7.693, 4.76], [0.0, 0.0, 4.76], [3.88, 5.774, 6.127], [3.826, 9.632, 6.103], [3.842, 1.901, 6.112], [7.706, 5.764, 6.12], [7.655, 9.597, 6.128], [7.679, 1.953, 6.154], [5.712, 9.63, 7.493], [1.934, 1.89, 7.504], [1.932, 5.765, 7.453], [1.908, 9.598, 7.455], [5.732, 2.052, 7.511], [5.82, 5.772, 7.517], [5.679, 7.694, 8.821], [2.28, 3.794, 8.809], [5.889, 0.061, 8.807], [1.82, 11.474, 8.878], [1.951, 7.766, 8.954], [5.605, 3.892, 9.059], [3.738, 5.848, 9.502], [0.099, 3.092, 9.943], [7.658, 8.644, 9.962], [3.875, 0.112, 9.979], [7.485, 11.055, 10.546], [3.567, 2.425, 10.684], [3.636, 8.26, 10.636], [7.427, 5.388, 10.682], [5.898, 1.494, 11.35], [2.091, 10.191, 11.37], [2.029, 4.378, 11.36], [5.9, 7.287, 11.386], [1.317, 7.27, 11.803], [5.123, 4.365, 11.81], [3.666, 6.28, 11.852], [1.238, 1.523, 11.913], [5.074, 10.159, 11.93], [7.486, 9.158, 11.974], [3.628, 0.575, 12.005], [7.502, 3.47, 12.005], [7.393, 11.16, 13.254], [3.538, 2.529, 13.313], [3.555, 8.261, 13.292], [7.397, 5.407, 13.32], [1.132, 9.174, 13.394], [4.96, 0.539, 13.4], [4.973, 6.282, 13.383], [1.115, 3.425, 13.42], [6.622, 2.405, 13.866], [2.769, 11.058, 13.888], [2.799, 5.305, 13.874], [6.637, 8.171, 13.896], [5.187, 10.165, 15.076], [1.328, 1.514, 15.076], [5.183, 4.39, 15.089], [1.338, 7.272, 15.084], [6.754, 0.514, 15.415], [2.901, 3.408, 15.434], [6.752, 6.288, 15.441], [2.91, 9.176, 15.428], [4.443, 1.485, 15.718], [0.596, 4.364, 15.724], [4.445, 7.255, 15.716], [0.596, 10.148, 15.712], [2.939, 11.098, 16.933], [6.785, 2.444, 16.935], [2.946, 5.326, 16.924], [6.789, 8.214, 16.929], [4.564, 3.419, 17.348], [0.723, 6.301, 17.353], [4.571, 9.188, 17.353], [0.716, 0.54, 17.344], [2.204, 2.475, 17.562], [6.044, 5.364, 17.568], [2.204, 8.253, 17.561], [6.055, 11.131, 17.561], [4.49, 1.453, 18.808], [0.644, 4.332, 18.803], [4.486, 7.22, 18.81], [0.643, 10.116, 18.811], [5.946, 3.409, 18.978], [2.088, 6.291, 18.962], [5.933, 9.177, 18.971], [2.103, 0.517, 18.998], [3.744, 4.417, 19.441], [7.589, 7.297, 19.446], [3.742, 10.188, 19.452], [7.604, 1.536, 19.45]]}}], "notes_on_the_results": {"notes": ["the chemical potentials given are in the middle of the range that the two crystals allow; the search could add or remove atoms at those, as if from a reservoir, and the interface energy includes what that gained; had the two crystals been their only source, with pure elements left over, the same cells would give about 1.1 J/m², or less if those elements reacted in turn"]}, "run_times": ["structure search with the learned potential PET-MAD, 6 runs (95 to 200 atoms): 549 to 966 s each on 16 vCPUs (AMD EPYC, Intel Xeon).", "r²SCAN relaxation in our DFT code (184 atoms): 206 s on 16 vCPUs (AMD EPYC).", "r²SCAN single point in our DFT code (184 atoms): 520 s on 16 vCPUs (AMD EPYC)."]}